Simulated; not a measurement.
{"formula": "Y2GaSn2", "space_group": "C2/m", "property": "optical response and colour of a metal", "method": {"name": "r²SCAN", "program": "dft", "known_error": "In our tests on 21 metals, its reflectance near 633 nm missed the measured one by 4 percentage points in the median, but by 19 to 28 in copper, TiN and AuAl₂, and in an earlier test by 38 in VN."}, "notes": ["The spectrum is that of independent particles, without local fields or spin–orbit coupling. The free electrons' damping isn't calculated, but taken as 0.1 eV. The transitions between bands are smeared by 0.1 eV, and their lifetimes, which would smooth peaks and dips, are left out.", "A reflectance is a flat surface's at normal incidence, and the colour is that of its mirror reflection in daylight. They and ε are means over polarisations. The film is free-standing and has that mean ε, and the sunlight is AM1.5G. The sphere is far smaller than the wavelength, and a value for a range is a mean over photon energy.", "The lowest plasmon is taken as the first energy at which ε₁ rises through zero with an ε₂ under 2, or under 5 if that zero is sharp. The strongest peak of energy loss can lie far higher. Over 8 eV ε₁ often grazes zero, so the plasmon can be many eV wide, and another zero could have counted. Its energy hasn't been tested against measurement."], "structure": {"cell": {"a": 11.494, "b": 4.38, "c": 11.387, "beta": 117.05}, "sites": [["Y", "4i", 0.0909, 0, 0.4032], ["Y", "4i", 0.3015, 0, 0.8391], ["Ga", "4i", 0.4705, 0, 0.2177], ["Sn", "4i", 0.0801, 0, 0.9335], ["Sn", "4i", 0.3509, 0, 0.3772]], "relaxed_in": "r²SCAN", "starting_structure": "a guess, made by putting other elements into a known structure and scaling its cell"}, "values": {"unscreened_plasma_energy_of_free_electrons_eV": 2.36, "least_unscreened_plasma_energy_over_polarisations_eV": 1.83, "polarisation_of_plasmon_and_onset": "in the direction in which the crystal conducts best", "lowest_plasmon_eV": 13.89, "interband_onset_eV": null, "reflectance_percent": {"450 nm": 51, "550 nm": 50, "633 nm": 50, "650 nm": 50}, "permittivity_at_633_nm": {"ε1": 6.1, "ε2": 20}, "interband_ε2": {"0.5 eV": 46, "0.75 eV": 32, "1 eV": 30, "1.25 eV": 25, "1.5 eV": 21, "2 eV": 20, "3 eV": 19, "5 eV": 8.5}, "colour_CIELAB": {"L*": 76, "a*": 0, "b*": -1, "C*": 1}, "sunlight_absorbed_by_an_opaque_piece_percent": 47, "daylight_through_a_10_nm_film_percent": 23, "width_of_hyperbolic_range_eV": 0.0, "absorption_of_a_small_sphere_in_water_um2_per_um3": {"400 to 700 nm": 12, "700 to 1350 nm": 5.1}, "mean_interband_ε2_from_800_to_2500_nm": 29}, "ground_state": {"method": "r²SCAN", "program": "dft", "energy_above_hull_meV_per_atom": 83, "magnetic_order": "none"}, "notes_on_the_results": {"notes": ["The free electrons' plasma energy is 2.36 eV (2.9 at 49° from c, 2.2 at 22° from a and 1.8 along b). The plasmon is given for light polarised in the direction in which the crystal conducts best. That polarisation's ε₁ first rises through zero at 1.14 eV, but with an ε₂ of 24 that is too damped to count as a plasmon. The lowest zero that is sharp, or has little loss, is the plasmon at 13.89 eV.", "For light polarised in the direction in which the crystal conducts best, the ε₂ of the transitions between bands is already over 1 at 0.3 eV, the lowest energy that is looked at, so no onset is given. A clear window, in which it stays under 1 just above the plasmon, is looked for only where the plasmon lies under 5 eV.", "At 633 nm, depending on the polarisation, the reflectance runs from 47 to 52%, a contrast of 5 points.", "The absorption of a small sphere of it in water has no strong, clear peak between 0.5 and 5 eV, but rises to 62 μm² per μm³ by 5 eV. The sphere's plasmon needs ε₁ near −3.5 and a small ε₂.", "From 0.3 eV, the lowest energy that is looked at, to 1.14 eV, ε₁ is negative for one polarisation and positive for another, and that is the widest of several such stretches. But to count as hyperbolic it has to be larger in size than ε₂ in both, and no such range is 0.05 eV wide. Within that stretch it comes nearest at 0.56 eV, where ε is −22 + 56i at 52° from c and 15 + 34i along b."]}, "run_times": {"this_property": ["r²SCAN single point with independent-particle optics (10 atoms, 240 k-points, 120-point k-mesh for the optics, 155 bands, k·p interpolation between the k-points): 43 s on 16 vCPUs (AMD EPYC)."]}}